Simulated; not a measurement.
{"series": "HF splitting across the bonds of amorphous MgAl₂O₄", "what_changes": "the bond", "about": "These values are gathered from the members' own records, and the series may have further members that aren't given here. A pair of members is compared in the methods that have both. The methods disagree on it if two put it in opposite orders, each by more than any stated margin, and it's otherwise too close to tell if one is within that margin. Signs are counted likewise. A percentage is null where the mean size is within the margin. Agreement between methods doesn't show that they're right.", "quantities": [{"quantity": "the lowest top over the free gas, in eV", "methods_and_checks": ["Plane-wave PAW DFT in VASP 6.6.1, at Γ, in periodic amorphous cells with no surface, which a learned potential quenched or annealed and DFT relaxed. The learned potential PET-MAD searched the bonds, and r²SCAN+rVV10 repeated a few. The other methods are single points at its structures. A molecule H–Y splits across a bond M–X, to give M–Y and X–H. It reacts, with no second one to help it, and energies have no zero-point term. A top is a path's highest saddle, and its barrier counts from the lowest minimum found before it, inside the film. A lowest value is among the few bonds that DFT repeated, and a typical one is a mean over about three near the potential's median. Energies over the free gas include the strain of making room in a cell of fixed volume, which a surface would spare, and which can outweigh the bonds' own energies in a dense film or for a large molecule. At a metal, Y usually ends among several cations, of which M is only one and needn't be the nearest, so a film's different bonds can give much the same products. In a silicate X may have no second Si, so that the reaction there cuts no bridge between two Si. These reactions missed our thin check against measurements: the lowest energies of reaction were about 1.1 eV (530%) too low, the measured ones lay between our lowest and typical ones, and one of three orders was wrong. In small molecules all four functionals put such tops about 0.2 eV (15%) under CCSD(T)'s, so their agreement doesn't bound the error. A typical value is also unsure by about 0.2 eV (11 to 27%), from the choice of bonds. In films with a metal, a harder search moved values by up to 0.4 eV (about half their size), and a large molecule's typical ones by far more."], "members": [{"member": "Al–O", "note": "Of the 6 bonds studied, the molecule falls apart with no barrier once it's put there at 4. The lowest start with no barrier lies about 0.1 eV over the free gas, in r²SCAN+rVV10. By the potential, the molecule splits at another bond first at 5 of 24 random bonds, so it may have easier ways to react. M and X stay bonded. The path's own end is only 0.18 eV under its top, so the way on to the products' lowest form may pass higher.", "r²SCAN+rVV10": -0.5, "r²SCAN": -0.32, "rev-vdW-DF2": -0.35, "PBE0-D3(BJ)": -0.37}, {"member": "Mg–O", "note": "Of the 6 bonds studied, the molecule falls apart from a start with the bond already open at 1 and falls apart with no barrier once it's put there at 3. The lowest start from which it falls apart lies about 0.3 eV over the free gas, in r²SCAN+rVV10. By the potential, the molecule splits at another bond first at 9 of 24 random bonds, so it may have easier ways to react. M and X stay bonded.", "r²SCAN+rVV10": -0.5, "r²SCAN": -0.31, "rev-vdW-DF2": -0.36, "PBE0-D3(BJ)": -0.36}], "agreement": {"margin": 0.1, "all methods": {"on_each_member's_sign": {"agree": 2, "disagree": 0}, "on_each_pair's_order": {"agree": 0, "disagree": 0, "too_close_to_tell": 1}}, "r²SCAN against r²SCAN+rVV10": {"on_each_member's_sign": {"agree": 2, "disagree": 0}, "on_each_pair's_order": {"agree": 0, "disagree": 0, "too_close_to_tell": 1}, "mean_difference": 0.185, "mean_absolute_difference_as_percent_of_the_mean_size": 37.0, "mean_absolute_difference_in_changes_between_members_as_percent_of_their_mean_size": null}, "rev-vdW-DF2 against r²SCAN+rVV10": {"on_each_member's_sign": {"agree": 2, "disagree": 0}, "on_each_pair's_order": {"agree": 0, "disagree": 0, "too_close_to_tell": 1}, "mean_difference": 0.145, "mean_absolute_difference_as_percent_of_the_mean_size": 29.0, "mean_absolute_difference_in_changes_between_members_as_percent_of_their_mean_size": null}, "PBE0-D3(BJ) against r²SCAN+rVV10": {"on_each_member's_sign": {"agree": 2, "disagree": 0}, "on_each_pair's_order": {"agree": 0, "disagree": 0, "too_close_to_tell": 1}, "mean_difference": 0.135, "mean_absolute_difference_as_percent_of_the_mean_size": 27.0, "mean_absolute_difference_in_changes_between_members_as_percent_of_their_mean_size": null}}}, {"quantity": "the barrier at the bond with the lowest top, in eV", "methods_and_checks": ["Plane-wave PAW DFT in VASP 6.6.1, at Γ, in periodic amorphous cells with no surface, which a learned potential quenched or annealed and DFT relaxed. The learned potential PET-MAD searched the bonds, and r²SCAN+rVV10 repeated a few. The other methods are single points at its structures. A molecule H–Y splits across a bond M–X, to give M–Y and X–H. It reacts, with no second one to help it, and energies have no zero-point term. A top is a path's highest saddle, and its barrier counts from the lowest minimum found before it, inside the film. A lowest value is among the few bonds that DFT repeated, and a typical one is a mean over about three near the potential's median. Energies over the free gas include the strain of making room in a cell of fixed volume, which a surface would spare, and which can outweigh the bonds' own energies in a dense film or for a large molecule. At a metal, Y usually ends among several cations, of which M is only one and needn't be the nearest, so a film's different bonds can give much the same products. In a silicate X may have no second Si, so that the reaction there cuts no bridge between two Si. These reactions missed our thin check against measurements: the lowest energies of reaction were about 1.1 eV (530%) too low, the measured ones lay between our lowest and typical ones, and one of three orders was wrong. In small molecules all four functionals put such tops about 0.2 eV (15%) under CCSD(T)'s, so their agreement doesn't bound the error. A typical value is also unsure by about 0.2 eV (11 to 27%), from the choice of bonds. In films with a metal, a harder search moved values by up to 0.4 eV (about half their size), and a large molecule's typical ones by far more."], "members": [{"member": "Al–O", "note": "Of the 6 bonds studied, the molecule falls apart with no barrier once it's put there at 4. By the potential, the molecule splits at another bond first at 5 of 24 random bonds, so it may have easier ways to react. M and X stay bonded. The path's own end is only 0.18 eV under its top, so the way on to the products' lowest form may pass higher.", "r²SCAN+rVV10": 0.12, "r²SCAN": 0.11, "rev-vdW-DF2": 0.13, "PBE0-D3(BJ)": 0.11}, {"member": "Mg–O", "note": "Of the 6 bonds studied, the molecule falls apart from a start with the bond already open at 1 and falls apart with no barrier once it's put there at 3. By the potential, the molecule splits at another bond first at 9 of 24 random bonds, so it may have easier ways to react. M and X stay bonded.", "r²SCAN+rVV10": 0.12, "r²SCAN": 0.12, "rev-vdW-DF2": 0.12, "PBE0-D3(BJ)": 0.12}], "agreement": {"margin": 0.1, "all methods": {"on_each_member's_sign": {"agree": 2, "disagree": 0}, "on_each_pair's_order": {"agree": 0, "disagree": 0, "too_close_to_tell": 1}}, "r²SCAN against r²SCAN+rVV10": {"on_each_member's_sign": {"agree": 2, "disagree": 0}, "on_each_pair's_order": {"agree": 0, "disagree": 0, "too_close_to_tell": 1}, "mean_difference": -0.005, "mean_absolute_difference_as_percent_of_the_mean_size": 4.2, "mean_absolute_difference_in_changes_between_members_as_percent_of_their_mean_size": null}, "rev-vdW-DF2 against r²SCAN+rVV10": {"on_each_member's_sign": {"agree": 2, "disagree": 0}, "on_each_pair's_order": {"agree": 0, "disagree": 0, "too_close_to_tell": 1}, "mean_difference": 0.005, "mean_absolute_difference_as_percent_of_the_mean_size": 4.2, "mean_absolute_difference_in_changes_between_members_as_percent_of_their_mean_size": null}, "PBE0-D3(BJ) against r²SCAN+rVV10": {"on_each_member's_sign": {"agree": 2, "disagree": 0}, "on_each_pair's_order": {"agree": 0, "disagree": 0, "too_close_to_tell": 1}, "mean_difference": -0.005, "mean_absolute_difference_as_percent_of_the_mean_size": 4.2, "mean_absolute_difference_in_changes_between_members_as_percent_of_their_mean_size": null}}}, {"quantity": "the lowest energy of reaction, in eV", "methods_and_checks": ["Plane-wave PAW DFT in VASP 6.6.1, at Γ, in periodic amorphous cells with no surface, which a learned potential quenched or annealed and DFT relaxed. The learned potential PET-MAD searched the bonds, and r²SCAN+rVV10 repeated a few. The other methods are single points at its structures. A molecule H–Y splits across a bond M–X, to give M–Y and X–H. It reacts, with no second one to help it, and energies have no zero-point term. A top is a path's highest saddle, and its barrier counts from the lowest minimum found before it, inside the film. A lowest value is among the few bonds that DFT repeated, and a typical one is a mean over about three near the potential's median. Energies over the free gas include the strain of making room in a cell of fixed volume, which a surface would spare, and which can outweigh the bonds' own energies in a dense film or for a large molecule. At a metal, Y usually ends among several cations, of which M is only one and needn't be the nearest, so a film's different bonds can give much the same products. In a silicate X may have no second Si, so that the reaction there cuts no bridge between two Si. These reactions missed our thin check against measurements: the lowest energies of reaction were about 1.1 eV (530%) too low, the measured ones lay between our lowest and typical ones, and one of three orders was wrong. In small molecules all four functionals put such tops about 0.2 eV (15%) under CCSD(T)'s, so their agreement doesn't bound the error. A typical value is also unsure by about 0.2 eV (11 to 27%), from the choice of bonds. In films with a metal, a harder search moved values by up to 0.4 eV (about half their size), and a large molecule's typical ones by far more."], "members": [{"member": "Al–O", "note": "M and X stay bonded. With the gas taken from the path's start, the film relaxes to a form 0.42 eV over its first, so energies over the bare film may be too high by as much.", "r²SCAN+rVV10": -2.19, "r²SCAN": -2.01, "rev-vdW-DF2": -1.87, "PBE0-D3(BJ)": -2.06}, {"member": "Mg–O", "note": "M and X stay bonded. With the gas taken from the path's start, the film relaxes to a form 0.51 eV over its first, so energies over the bare film may be too high by as much.", "r²SCAN+rVV10": -1.93, "r²SCAN": -1.73, "rev-vdW-DF2": -1.65, "PBE0-D3(BJ)": -1.73}], "agreement": {"margin": 0.1, "all methods": {"on_each_member's_sign": {"agree": 2, "disagree": 0}, "on_each_pair's_order": {"agree": 1, "disagree": 0}}, "r²SCAN against r²SCAN+rVV10": {"on_each_member's_sign": {"agree": 2, "disagree": 0}, "on_each_pair's_order": {"agree": 1, "disagree": 0}, "mean_difference": 0.19, "mean_absolute_difference_as_percent_of_the_mean_size": 9.2, "mean_absolute_difference_in_changes_between_members_as_percent_of_their_mean_size": 7.7}, "rev-vdW-DF2 against r²SCAN+rVV10": {"on_each_member's_sign": {"agree": 2, "disagree": 0}, "on_each_pair's_order": {"agree": 1, "disagree": 0}, "mean_difference": 0.3, "mean_absolute_difference_as_percent_of_the_mean_size": 14.6, "mean_absolute_difference_in_changes_between_members_as_percent_of_their_mean_size": 15.4}, "PBE0-D3(BJ) against r²SCAN+rVV10": {"on_each_member's_sign": {"agree": 2, "disagree": 0}, "on_each_pair's_order": {"agree": 1, "disagree": 0}, "mean_difference": 0.165, "mean_absolute_difference_as_percent_of_the_mean_size": 8.0, "mean_absolute_difference_in_changes_between_members_as_percent_of_their_mean_size": 26.9}}}, {"quantity": "a typical energy of reaction, in eV", "methods_and_checks": ["Plane-wave PAW DFT in VASP 6.6.1, at Γ, in periodic amorphous cells with no surface, which a learned potential quenched or annealed and DFT relaxed. The learned potential PET-MAD searched the bonds, and r²SCAN+rVV10 repeated a few. The other methods are single points at its structures. A molecule H–Y splits across a bond M–X, to give M–Y and X–H. It reacts, with no second one to help it, and energies have no zero-point term. A top is a path's highest saddle, and its barrier counts from the lowest minimum found before it, inside the film. A lowest value is among the few bonds that DFT repeated, and a typical one is a mean over about three near the potential's median. Energies over the free gas include the strain of making room in a cell of fixed volume, which a surface would spare, and which can outweigh the bonds' own energies in a dense film or for a large molecule. At a metal, Y usually ends among several cations, of which M is only one and needn't be the nearest, so a film's different bonds can give much the same products. In a silicate X may have no second Si, so that the reaction there cuts no bridge between two Si. These reactions missed our thin check against measurements: the lowest energies of reaction were about 1.1 eV (530%) too low, the measured ones lay between our lowest and typical ones, and one of three orders was wrong. In small molecules all four functionals put such tops about 0.2 eV (15%) under CCSD(T)'s, so their agreement doesn't bound the error. A typical value is also unsure by about 0.2 eV (11 to 27%), from the choice of bonds. In films with a metal, a harder search moved values by up to 0.4 eV (about half their size), and a large molecule's typical ones by far more."], "members": [{"member": "Al–O", "note": "It's over 3 bonds. The potential found a path of this reaction's own at only 12 of 24 random bonds. M and X stay bonded at 3 of them. A doubt at one of them: With the gas taken from the path's start, the film relaxes to a form 1.02 eV over its first, so energies over the bare film may be too high by as much.", "r²SCAN+rVV10": -0.48, "r²SCAN": -0.29, "rev-vdW-DF2": -0.23, "PBE0-D3(BJ)": -0.34}, {"member": "Mg–O", "note": "It's over 3 bonds. The potential found a path of this reaction's own at only 11 of 24 random bonds.", "r²SCAN+rVV10": -0.87, "r²SCAN": -0.69, "rev-vdW-DF2": -0.55, "PBE0-D3(BJ)": -0.76}], "agreement": {"margin": 0.1, "all methods": {"on_each_member's_sign": {"agree": 2, "disagree": 0}, "on_each_pair's_order": {"agree": 1, "disagree": 0}}, "r²SCAN against r²SCAN+rVV10": {"on_each_member's_sign": {"agree": 2, "disagree": 0}, "on_each_pair's_order": {"agree": 1, "disagree": 0}, "mean_difference": 0.185, "mean_absolute_difference_as_percent_of_the_mean_size": 27.4, "mean_absolute_difference_in_changes_between_members_as_percent_of_their_mean_size": 2.6}, "rev-vdW-DF2 against r²SCAN+rVV10": {"on_each_member's_sign": {"agree": 2, "disagree": 0}, "on_each_pair's_order": {"agree": 1, "disagree": 0}, "mean_difference": 0.285, "mean_absolute_difference_as_percent_of_the_mean_size": 42.2, "mean_absolute_difference_in_changes_between_members_as_percent_of_their_mean_size": 17.9}, "PBE0-D3(BJ) against r²SCAN+rVV10": {"on_each_member's_sign": {"agree": 2, "disagree": 0}, "on_each_pair's_order": {"agree": 1, "disagree": 0}, "mean_difference": 0.125, "mean_absolute_difference_as_percent_of_the_mean_size": 18.5, "mean_absolute_difference_in_changes_between_members_as_percent_of_their_mean_size": 7.7}}}]}